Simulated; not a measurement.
{"material": "amorphous Be₀.₆Hf₀.₄O₁.₄ on 4H-SiC", "family": "amorphous insulators on GaN and silicon carbide", "design": {"channel": "4H-SiC", "host": "Be", "guest": "Hf", "share": 0.4, "nitrogen": 0}, "what": "one periodic stack of amorphous Be₀.₆Hf₀.₄O₁.₄ and 4H-SiC(0001), with two interfaces", "formula": "Be27Hf18C120H24O75Si120", "method": "Quenched from the melt with the learned potential PET-MAD, and partly relaxed in r²SCAN with the channel's inner planes held. The barriers use this stack's line-up, HSE06 edges for the channel, and dielectric-dependent PBE0 edges for the vibrating glass. The channel is two mirrored halves, whose backs are capped with hydrogen and face each other across a gap.", "check_against_measurements": {"summary": "Barriers for holes were compared with 18 photoemission values from three groups, mostly of simple oxides on GaN. A change of insulator within one group's values was 0.63 eV off, against 1.03 eV for predicting no change, but among the metal oxides alone it was hardly better than predicting no change. Barriers for electrons failed the same check (1.6 eV off, no better than no change), and oxynitrides, the interface's own dipole and the other properties are unchecked.", "properties": {"barrier for holes": {"bar": "missed, with an error in a change of 0.63 eV, where 0.5 was allowed and predicting no change gives 1.03", "least_change_taken_as_resolved": "0.65 eV"}}, "failed": {"barrier for electrons": "an error in a change of 1.63 eV, against a bar of 0.50 and 1.60 for predicting no change"}}, "known_limit": "Against 12 measured cases on GaN and SiC, ten of this method's conduction edges were within about 0.8 eV, as often high as low. MgO's was about 3 eV too low, and that of an oxide of Al and Ti 1.5 eV too high. So a change in the barrier for electrons between insulators was no better than predicting none.", "caveats": ["By our own rule, a cell is partly crystallised if its cations' strongest Bragg peak is over half a perfect crystal's. Glassy ones have 0.15 to 0.4 of it, and some lie between.", "The hybrid's gaps of these glasses can miss those of real films by about 2 eV either way. Silica's is 9.9 eV against a measured 8.9 (Afanas'ev and Stesmans, 2000), and MgO's barriers on GaN are 2.3 eV for holes and 0.1 for electrons, against a measured 1.2 and 2.8 (Supardan and colleagues, 2019)."], "quench_ps": 13.8, "partly_crystallised": false, "strongest_bragg_peak_of_the_cations": 0.226, "barriers_ev": {"electrons": 1.169, "holes": 2.65}, "r2scan_gap_at_one_k_point_ev": 2.702, "largest_force_left_ev_angstrom": 0.109, "structure_from_learned_potential": {"lattice_angstrom": [[9.228, 5.328, 0.0], [-9.228, 5.328, 0.0], [0.0, 0.0, 43.546]], "sites_fractional": [["Si", 0.0002, 0.5111, 0.6295], ["Si", 0.1711, 0.8404, 0.6301], ["Si", 0.0033, 0.004, 0.627], ["Si", 0.1714, 0.3402, 0.6304], ["Si", 0.3319, 0.6689, 0.6297], ["Si", 0.3353, 0.171, 0.6294], ["Si", 0.5026, 0.501, 0.6305], ["Si", 0.6653, 0.8342, 0.6321], ["Si", 0.499, 0.0039, 0.6299], ["Si", 0.6704, 0.3332, 0.6311], ["Si", 0.8343, 0.6739, 0.6289], ["Si", 0.8409, 0.171, 0.6285], ["C", 0.1678, 0.6723, 0.6147], ["C", 0.3347, 0.0042, 0.6148], ["C", 0.1698, 0.1734, 0.6147], ["C", 0.3369, 0.504, 0.6156], ["C", 0.5001, 0.8364, 0.6164], ["C", 0.5042, 0.3355, 0.6157], ["C", 0.6665, 0.6698, 0.6157], ["C", 0.8328, 0.0005, 0.6151], ["C", 0.6698, 0.1674, 0.6154], ["C", 0.8317, 0.5036, 0.6154], ["C", 0.0034, 0.8361, 0.6143], ["C", 0.0045, 0.3423, 0.6159], ["Si", 0.1667, 0.6677, 0.5716], ["Si", 0.3334, 0.0004, 0.5716], ["Si", 0.1676, 0.1684, 0.5715], ["Si", 0.3339, 0.5005, 0.572], ["Si", 0.5002, 0.8339, 0.5723], ["Si", 0.5011, 0.3338, 0.5721], ["Si", 0.6663, 0.6672, 0.572], ["Si", 0.8323, 0.9994, 0.5717], ["Si", 0.6669, 0.1666, 0.5718], ["Si", 0.8325, 0.5003, 0.5718], ["Si", 0.0008, 0.8334, 0.5713], ["Si", 0.0011, 0.3353, 0.5719], ["C", 0.1667, 0.5, 0.5572], ["C", 0.3333, 0.8333, 0.5572], ["C", 0.1667, 1.0, 0.5572], ["C", 0.3333, 0.3333, 0.5572], ["C", 0.5, 0.6667, 0.5572], ["C", 0.5, 0.1667, 0.5572], ["C", 0.6667, 0.5, 0.5572], ["C", 0.8333, 0.8333, 0.5572], ["C", 0.6667, 1.0, 0.5572], ["C", 0.8333, 0.3333, 0.5572], ["C", 0.0, 0.6667, 0.5572], ["C", 0.0, 0.1667, 0.5572], ["Si", 0.1667, 0.5, 0.5137], ["Si", 0.3333, 0.8333, 0.5137], ["Si", 0.1667, 1.0, 0.5137], ["Si", 0.3333, 0.3333, 0.5137], ["Si", 0.5, 0.6667, 0.5137], ["Si", 0.5, 0.1667, 0.5137], ["Si", 0.6667, 0.5, 0.5137], ["Si", 0.8333, 0.8333, 0.5137], ["Si", 0.6667, 1.0, 0.5137], ["Si", 0.8333, 0.3333, 0.5137], ["Si", 0.0, 0.6667, 0.5137], ["Si", 0.0, 0.1667, 0.5137], ["C", 0.1667, 0.6667, 0.4992], ["C", 0.3333, 0.0, 0.4992], ["C", 0.1667, 0.1667, 0.4992], ["C", 0.3333, 0.5, 0.4992], ["C", 0.5, 0.8333, 0.4992], ["C", 0.5, 0.3333, 0.4992], ["C", 0.6667, 0.6667, 0.4992], ["C", 0.8333, 0.0, 0.4992], ["C", 0.6667, 0.1667, 0.4992], ["C", 0.8333, 0.5, 0.4992], ["C", 0.0, 0.8333, 0.4992], ["C", 0.0, 0.3333, 0.4992], ["Si", 0.1667, 0.6667, 0.4558], ["Si", 0.3333, 0.0, 0.4558], ["Si", 0.1667, 0.1667, 0.4558], ["Si", 0.3333, 0.5, 0.4558], ["Si", 0.5, 0.8333, 0.4558], ["Si", 0.5, 0.3333, 0.4558], ["Si", 0.6667, 0.6667, 0.4558], ["Si", 0.8333, 0.0, 0.4558], ["Si", 0.6667, 0.1667, 0.4558], ["Si", 0.8333, 0.5, 0.4558], ["Si", 0.0, 0.8333, 0.4558], ["Si", 0.0, 0.3333, 0.4558], ["C", 1.0, 0.5, 0.4415], ["C", 0.1667, 0.8333, 0.4415], ["C", 0.0, 0.0, 0.4415], ["C", 0.1667, 0.3333, 0.4415], ["C", 0.3333, 0.6667, 0.4415], ["C", 0.3333, 0.1667, 0.4415], ["C", 0.5, 0.5, 0.4415], ["C", 0.6667, 0.8333, 0.4415], ["C", 0.5, 1.0, 0.4415], ["C", 0.6667, 0.3333, 0.4415], ["C", 0.8333, 0.6667, 0.4415], ["C", 0.8333, 0.1667, 0.4415], ["Si", 1.0, 0.5, 0.398], ["Si", 0.1667, 0.8333, 0.398], ["Si", 0.0, 0.0, 0.398], ["Si", 0.1667, 0.3333, 0.398], ["Si", 0.3333, 0.6667, 0.398], ["Si", 0.3333, 0.1667, 0.398], ["Si", 0.5, 0.5, 0.398], ["Si", 0.6667, 0.8333, 0.398], ["Si", 0.5, 1.0, 0.398], ["Si", 0.6667, 0.3333, 0.398], ["Si", 0.8333, 0.6667, 0.398], ["Si", 0.8333, 0.1667, 0.398], ["C", 0.1667, 0.6667, 0.3835], ["C", 0.3333, 0.0, 0.3835], ["C", 0.1667, 0.1667, 0.3835], ["C", 0.3333, 0.5, 0.3835], ["C", 0.5, 0.8333, 0.3835], ["C", 0.5, 0.3333, 0.3835], ["C", 0.6667, 0.6667, 0.3835], ["C", 0.8333, 0.0, 0.3835], ["C", 0.6667, 0.1667, 0.3835], ["C", 0.8333, 0.5, 0.3835], ["C", 0.0, 0.8333, 0.3835], ["C", 0.0, 0.3333, 0.3835], ["H", 0.1667, 0.6667, 0.359], ["H", 0.3333, 0.0, 0.359], ["H", 0.1667, 0.1667, 0.359], ["H", 0.3333, 0.5, 0.359], ["H", 0.5, 0.8333, 0.359], ["H", 0.5, 0.3333, 0.359], ["H", 0.6667, 0.6667, 0.359], ["H", 0.8333, 0.0, 0.359], ["H", 0.6667, 0.1667, 0.359], ["H", 0.8333, 0.5, 0.359], ["H", 0.0, 0.8333, 0.359], ["H", 0.0, 0.3333, 0.359], ["Si", 0.0001, 0.502, 0.9974], ["Si", 0.1657, 0.8325, 0.0011], ["Si", 0.9952, 0.9991, 0.0015], ["Si", 0.1675, 0.3381, 0.0009], ["Si", 0.334, 0.665, 0.0025], ["Si", 0.3228, 0.1574, 0.997], ["Si", 0.4984, 0.4984, 0.9985], ["Si", 0.665, 0.8314, 0.002], ["Si", 0.4994, 0.9954, 0.9991], ["Si", 0.6639, 0.3295, 0.9967], ["Si", 0.8344, 0.6689, 0.9988], ["Si", 0.8367, 0.1675, 0.9997], ["C", 0.1651, 0.6649, 0.014], ["C", 0.3337, 0.9987, 0.0139], ["C", 0.1638, 0.168, 0.014], ["C", 0.3352, 0.4995, 0.0154], ["C", 0.4989, 0.8318, 0.0157], ["C", 0.4958, 0.3285, 0.0113], ["C", 0.6661, 0.663, 0.0139], ["C", 0.831, 0.0002, 0.0153], ["C", 0.6667, 0.1654, 0.0124], ["C", 0.8317, 0.4988, 0.012], ["C", 0.999, 0.8329, 0.0152], ["C", 0.0, 0.337, 0.014], ["Si", 0.1658, 0.6661, 0.0578], ["Si", 0.3337, 0.0002, 0.0574], ["Si", 0.1666, 0.1672, 0.0575], ["Si", 0.3341, 0.4997, 0.0583], ["Si", 0.4997, 0.8334, 0.0584], ["Si", 0.4991, 0.3321, 0.0564], ["Si", 0.6665, 0.6654, 0.0576], ["Si", 0.8331, 0.0005, 0.0583], ["Si", 0.6665, 0.1666, 0.0569], ["Si", 0.8329, 0.4995, 0.0567], ["Si", 0.9996, 0.833, 0.0581], ["Si", 0.9999, 0.3344, 0.0576], ["C", 0.1667, 0.5, 0.0722], ["C", 0.3333, 0.8333, 0.0722], ["C", 0.1667, 1.0, 0.0722], ["C", 0.3333, 0.3333, 0.0722], ["C", 0.5, 0.6667, 0.0722], ["C", 0.5, 0.1667, 0.0722], ["C", 0.6667, 0.5, 0.0722], ["C", 0.8333, 0.8333, 0.0722], ["C", 0.6667, 1.0, 0.0722], ["C", 0.8333, 0.3333, 0.0722], ["C", 0.0, 0.6667, 0.0722], ["C", 0.0, 0.1667, 0.0722], ["Si", 0.1667, 0.5, 0.1156], ["Si", 0.3333, 0.8333, 0.1156], ["Si", 0.1667, 1.0, 0.1156], ["Si", 0.3333, 0.3333, 0.1156], ["Si", 0.5, 0.6667, 0.1156], ["Si", 0.5, 0.1667, 0.1156], ["Si", 0.6667, 0.5, 0.1156], ["Si", 0.8333, 0.8333, 0.1156], ["Si", 0.6667, 1.0, 0.1156], ["Si", 0.8333, 0.3333, 0.1156], ["Si", 0.0, 0.6667, 0.1156], ["Si", 0.0, 0.1667, 0.1156], ["C", 0.1667, 0.6667, 0.1301], ["C", 0.3333, 0.0, 0.1301], ["C", 0.1667, 0.1667, 0.1301], ["C", 0.3333, 0.5, 0.1301], ["C", 0.5, 0.8333, 0.1301], ["C", 0.5, 0.3333, 0.1301], ["C", 0.6667, 0.6667, 0.1301], ["C", 0.8333, 0.0, 0.1301], ["C", 0.6667, 0.1667, 0.1301], ["C", 0.8333, 0.5, 0.1301], ["C", 0.0, 0.8333, 0.1301], ["C", 0.0, 0.3333, 0.1301], ["Si", 0.1667, 0.6667, 0.1735], ["Si", 0.3333, 0.0, 0.1735], ["Si", 0.1667, 0.1667, 0.1735], ["Si", 0.3333, 0.5, 0.1735], ["Si", 0.5, 0.8333, 0.1735], ["Si", 0.5, 0.3333, 0.1735], ["Si", 0.6667, 0.6667, 0.1735], ["Si", 0.8333, 0.0, 0.1735], ["Si", 0.6667, 0.1667, 0.1735], ["Si", 0.8333, 0.5, 0.1735], ["Si", 0.0, 0.8333, 0.1735], ["Si", 0.0, 0.3333, 0.1735], ["C", 1.0, 0.5, 0.1878], ["C", 0.1667, 0.8333, 0.1878], ["C", 0.0, 0.0, 0.1878], ["C", 0.1667, 0.3333, 0.1878], ["C", 0.3333, 0.6667, 0.1878], ["C", 0.3333, 0.1667, 0.1878], ["C", 0.5, 0.5, 0.1878], ["C", 0.6667, 0.8333, 0.1878], ["C", 0.5, 1.0, 0.1878], ["C", 0.6667, 0.3333, 0.1878], ["C", 0.8333, 0.6667, 0.1878], ["C", 0.8333, 0.1667, 0.1878], ["Si", 1.0, 0.5, 0.2313], ["Si", 0.1667, 0.8333, 0.2313], ["Si", 0.0, 0.0, 0.2313], ["Si", 0.1667, 0.3333, 0.2313], ["Si", 0.3333, 0.6667, 0.2313], ["Si", 0.3333, 0.1667, 0.2313], ["Si", 0.5, 0.5, 0.2313], ["Si", 0.6667, 0.8333, 0.2313], ["Si", 0.5, 1.0, 0.2313], ["Si", 0.6667, 0.3333, 0.2313], ["Si", 0.8333, 0.6667, 0.2313], ["Si", 0.8333, 0.1667, 0.2313], ["C", 0.1667, 0.6667, 0.2458], ["C", 0.3333, 0.0, 0.2458], ["C", 0.1667, 0.1667, 0.2458], ["C", 0.3333, 0.5, 0.2458], ["C", 0.5, 0.8333, 0.2458], ["C", 0.5, 0.3333, 0.2458], ["C", 0.6667, 0.6667, 0.2458], ["C", 0.8333, 0.0, 0.2458], ["C", 0.6667, 0.1667, 0.2458], ["C", 0.8333, 0.5, 0.2458], ["C", 0.0, 0.8333, 0.2458], ["C", 0.0, 0.3333, 0.2458], ["H", 0.1667, 0.6667, 0.2703], ["H", 0.3333, 0.0, 0.2703], ["H", 0.1667, 0.1667, 0.2703], ["H", 0.3333, 0.5, 0.2703], ["H", 0.5, 0.8333, 0.2703], ["H", 0.5, 0.3333, 0.2703], ["H", 0.6667, 0.6667, 0.2703], ["H", 0.8333, 0.0, 0.2703], ["H", 0.6667, 0.1667, 0.2703], ["H", 0.8333, 0.5, 0.2703], ["H", 0.0, 0.8333, 0.2703], ["H", 0.0, 0.3333, 0.2703], ["O", 0.8465, 0.6885, 0.667], ["Hf", 0.3439, 0.0488, 0.7011], ["O", 0.9075, 0.852, 0.8283], ["O", 0.0191, 0.1301, 0.8311], ["O", 0.8668, 0.1804, 0.9624], ["O", 0.8313, 0.5463, 0.9007], ["Be", 0.909, 0.1899, 0.8404], ["O", 0.9354, 0.6051, 0.8337], ["O", 0.4476, 0.1399, 0.7818], ["O", 0.988, 0.9863, 0.9641], ["Be", 0.5642, 0.9749, 0.9155], ["O", 0.9252, 0.0607, 0.7159], ["Be", 0.5697, 0.1456, 0.8028], ["O", 0.9328, 0.3424, 0.8332], ["O", 0.6613, 0.3043, 0.861], ["Be", 0.8712, 0.3409, 0.7991], ["Be", 0.9106, 0.608, 0.6836], ["O", 0.4955, 0.0181, 0.668], ["Be", 0.2362, 0.0095, 0.8455], ["Be", 0.8982, 0.6446, 0.7455], ["Be", 0.1465, 0.523, 0.7855], ["O", 0.8053, 0.4789, 0.7476], ["O", 0.3803, 0.7183, 0.8482], ["O", 0.3112, 0.6634, 0.667], ["O", 0.2866, 0.5143, 0.7849], ["O", 0.998, 0.5443, 0.6672], ["O", 0.4984, 0.4885, 0.6679], ["O", 0.4486, 0.6391, 0.7183], ["O", 0.7465, 0.7934, 0.7257], ["Be", 0.6998, 0.5759, 0.8913], ["O", 0.1121, 0.6609, 0.8932], ["O", 0.0075, 0.5139, 0.9584], ["O", 0.3362, 0.1686, 0.6667], ["O", 0.1821, 0.1126, 0.7754], ["Hf", 0.5106, 0.3654, 0.8503], ["O", 0.0435, 0.8953, 0.9192], ["Hf", 0.0082, 0.3039, 0.9315], ["Be", 0.7823, 0.0117, 0.8836], ["Be", 0.7801, 0.9718, 0.7341], ["O", 0.1919, 0.295, 0.7279], ["O", 0.1511, 0.8302, 0.9632], ["O", 0.8921, 0.9568, 0.8855], ["Be", 0.0875, 0.7149, 0.82], ["O", 0.4934, 0.9668, 0.9619], ["Hf", 0.8033, 0.858, 0.932], ["O", 0.3416, 0.6606, 0.9642], ["O", 0.4644, 0.8232, 0.7723], ["O", 0.354, 0.508, 0.9133], ["Be", 0.1345, 0.9793, 0.9511], ["Be", 0.7687, 0.7884, 0.7619], ["O", 0.8228, 0.9674, 0.7698], ["Be", 0.4193, 0.8123, 0.9492], ["Hf", 0.0036, 0.6859, 0.9311], ["Hf", 0.9493, 0.8867, 0.7003], ["O", 0.9812, 0.6975, 0.7141], ["O", 0.1726, 0.6719, 0.7987], ["Be", 0.3343, 0.5102, 0.9506], ["Be", 0.2281, 0.357, 0.8917], ["O", 0.3053, 0.3395, 0.8629], ["O", 0.9905, 0.4144, 0.7757], ["Be", 0.9309, 0.4177, 0.7429], ["Hf", 0.6847, 0.1534, 0.6935], ["O", 0.3333, 0.8599, 0.7217], ["Be", 0.3169, 0.1406, 0.7938], ["Hf", 0.3749, 0.832, 0.8137], ["Hf", 0.4661, 0.6233, 0.7649], ["Hf", 0.6591, 0.3036, 0.9134], ["Be", 0.1967, 0.1935, 0.847], ["O", 0.3816, 0.2328, 0.7267], ["O", 0.0877, 0.4938, 0.7202], ["O", 0.8466, 0.6826, 0.9607], ["Hf", 0.9846, 0.9918, 0.7929], ["O", 0.1798, 0.3741, 0.963], ["O", 0.1764, 0.3461, 0.6683], ["O", 0.6613, 0.3217, 0.9589], ["O", 0.2802, 0.1184, 0.9612], ["Hf", 0.392, 0.4211, 0.7069], ["O", 0.6672, 0.829, 0.9651], ["Be", 0.2134, 0.1596, 0.7385], ["O", 0.3203, 0.165, 0.8292], ["O", 0.9024, 0.7585, 0.7713], ["Hf", 0.2985, 0.6474, 0.8885], ["O", 0.2097, 0.8733, 0.8296], ["O", 0.1375, 0.038, 0.8667], ["O", 0.5929, 0.4271, 0.807], ["O", 0.847, 0.2691, 0.7231], ["O", 0.859, 0.1806, 0.6664], ["O", 0.6525, 0.7015, 0.7885], ["O", 0.1201, 0.4341, 0.8866], ["O", 0.6861, 0.3199, 0.6684], ["Hf", 0.9428, 0.4689, 0.8693], ["O", 0.1471, 0.0028, 0.7198], ["Be", 0.0632, 0.0366, 0.8987], ["Be", 0.4762, 0.8871, 0.7385], ["O", 0.664, 0.5816, 0.8558], ["O", 0.5224, 0.0369, 0.83], ["O", 0.7091, 0.9725, 0.9147], ["O", 0.0073, 0.0017, 0.6638], ["O", 0.5226, 0.4746, 0.7462], ["Be", 0.5164, 0.5209, 0.9233], ["Be", 0.607, 0.7867, 0.7031], ["Be", 0.9688, 0.967, 0.8543], ["O", 0.5459, 0.4069, 0.9014], ["O", 0.5639, 0.1001, 0.8975], ["O", 0.1834, 0.8486, 0.6686], ["O", 0.8581, 0.3215, 0.9056], ["O", 0.7669, 0.0968, 0.8579], ["O", 0.6255, 0.9447, 0.7204], ["Be", 0.6286, 0.1265, 0.8602], ["O", 0.4761, 0.5003, 0.9607], ["O", 0.0996, 0.203, 0.9095], ["Hf", 0.187, 0.6818, 0.6976], ["O", 0.7109, 0.2613, 0.7893], ["Hf", 0.7668, 0.6333, 0.8151], ["Hf", 0.5896, 0.3221, 0.7564], ["Hf", 0.0253, 0.2763, 0.7033], ["O", 0.5528, 0.1588, 0.7245], ["O", 0.6621, 0.8273, 0.6692], ["O", 0.4231, 0.8165, 0.9143], ["O", 0.6645, 0.6682, 0.9138]]}, "structure_after_r2scan": {"lattice_angstrom": [[9.228, 5.328, 0.0], [-9.228, 5.328, 0.0], [0.0, 0.0, 43.546]], "sites_fractional": [["Si", 0.0008, 0.509, 0.6293], ["Si", 0.1712, 0.8382, 0.6302], ["Si", 0.003, 0.0021, 0.6273], ["Si", 0.1714, 0.3382, 0.6303], ["Si", 0.332, 0.6671, 0.6297], ["Si", 0.3354, 0.1695, 0.6296], ["Si", 0.5026, 0.4991, 0.6303], ["Si", 0.6656, 0.8321, 0.6321], ["Si", 0.4994, 0.002, 0.6298], ["Si", 0.6707, 0.3318, 0.6311], ["Si", 0.8346, 0.672, 0.6288], ["Si", 0.8409, 0.1691, 0.6285], ["C", 0.1682, 0.6706, 0.6148], ["C", 0.3349, 0.003, 0.615], ["C", 0.1697, 0.1714, 0.6149], ["C", 0.3369, 0.5025, 0.6157], ["C", 0.5004, 0.8348, 0.6165], ["C", 0.5041, 0.3338, 0.6158], ["C", 0.6668, 0.6681, 0.6157], ["C", 0.8332, 0.9991, 0.6152], ["C", 0.6701, 0.1661, 0.6155], ["C", 0.8322, 0.5021, 0.6155], ["C", 0.0036, 0.8349, 0.6145], ["C", 0.0045, 0.3405, 0.616], ["Si", 0.1668, 0.6675, 0.5716], ["Si", 0.3333, 0.0002, 0.5717], ["Si", 0.1676, 0.168, 0.5716], ["Si", 0.334, 0.5003, 0.572], ["Si", 0.5003, 0.8336, 0.5723], ["Si", 0.5011, 0.3333, 0.5721], ["Si", 0.6664, 0.6669, 0.572], ["Si", 0.8323, 0.9991, 0.5717], ["Si", 0.6669, 0.1662, 0.5718], ["Si", 0.8325, 0.5, 0.5718], ["Si", 0.0009, 0.8332, 0.5714], ["Si", 0.0012, 0.3351, 0.5719], ["C", 0.1667, 0.5, 0.5572], ["C", 0.3333, 0.8333, 0.5572], ["C", 0.1667, 1.0, 0.5572], ["C", 0.3333, 0.3333, 0.5572], ["C", 0.5, 0.6667, 0.5572], ["C", 0.5, 0.1667, 0.5572], ["C", 0.6667, 0.5, 0.5572], ["C", 0.8333, 0.8333, 0.5572], ["C", 0.6667, 1.0, 0.5572], ["C", 0.8333, 0.3333, 0.5572], ["C", 0.0, 0.6667, 0.5572], ["C", 0.0, 0.1667, 0.5572], ["Si", 0.1667, 0.5, 0.5137], ["Si", 0.3333, 0.8333, 0.5137], ["Si", 0.1667, 1.0, 0.5137], ["Si", 0.3333, 0.3333, 0.5137], ["Si", 0.5, 0.6667, 0.5137], ["Si", 0.5, 0.1667, 0.5137], ["Si", 0.6667, 0.5, 0.5137], ["Si", 0.8333, 0.8333, 0.5137], ["Si", 0.6667, 1.0, 0.5137], ["Si", 0.8333, 0.3333, 0.5137], ["Si", 0.0, 0.6667, 0.5137], ["Si", 0.0, 0.1667, 0.5137], ["C", 0.1667, 0.6667, 0.4992], ["C", 0.3333, 0.0, 0.4992], ["C", 0.1667, 0.1667, 0.4992], ["C", 0.3333, 0.5, 0.4992], ["C", 0.5, 0.8333, 0.4992], ["C", 0.5, 0.3333, 0.4992], ["C", 0.6667, 0.6667, 0.4992], ["C", 0.8333, 0.0, 0.4992], ["C", 0.6667, 0.1667, 0.4992], ["C", 0.8333, 0.5, 0.4992], ["C", 0.0, 0.8333, 0.4992], ["C", 0.0, 0.3333, 0.4992], ["Si", 0.1667, 0.6667, 0.4558], ["Si", 0.3333, 0.0, 0.4558], ["Si", 0.1667, 0.1667, 0.4558], ["Si", 0.3333, 0.5, 0.4558], ["Si", 0.5, 0.8333, 0.4558], ["Si", 0.5, 0.3333, 0.4558], ["Si", 0.6667, 0.6667, 0.4558], ["Si", 0.8333, 0.0, 0.4558], ["Si", 0.6667, 0.1667, 0.4558], ["Si", 0.8333, 0.5, 0.4558], ["Si", 0.0, 0.8333, 0.4558], ["Si", 0.0, 0.3333, 0.4558], ["C", 1.0, 0.5, 0.4415], ["C", 0.1667, 0.8333, 0.4415], ["C", 0.0, 0.0, 0.4415], ["C", 0.1667, 0.3333, 0.4415], ["C", 0.3333, 0.6667, 0.4415], ["C", 0.3333, 0.1667, 0.4415], ["C", 0.5, 0.5, 0.4415], ["C", 0.6667, 0.8333, 0.4415], ["C", 0.5, 1.0, 0.4415], ["C", 0.6667, 0.3333, 0.4415], ["C", 0.8333, 0.6667, 0.4415], ["C", 0.8333, 0.1667, 0.4415], ["Si", 1.0, 0.5, 0.398], ["Si", 0.1667, 0.8333, 0.398], ["Si", 0.0, 0.0, 0.398], ["Si", 0.1667, 0.3333, 0.398], ["Si", 0.3333, 0.6667, 0.398], ["Si", 0.3333, 0.1667, 0.398], ["Si", 0.5, 0.5, 0.398], ["Si", 0.6667, 0.8333, 0.398], ["Si", 0.5, 1.0, 0.398], ["Si", 0.6667, 0.3333, 0.398], ["Si", 0.8333, 0.6667, 0.398], ["Si", 0.8333, 0.1667, 0.398], ["C", 0.1667, 0.6667, 0.3835], ["C", 0.3333, 0.0, 0.3835], ["C", 0.1667, 0.1667, 0.3835], ["C", 0.3333, 0.5, 0.3835], ["C", 0.5, 0.8333, 0.3835], ["C", 0.5, 0.3333, 0.3835], ["C", 0.6667, 0.6667, 0.3835], ["C", 0.8333, 0.0, 0.3835], ["C", 0.6667, 0.1667, 0.3835], ["C", 0.8333, 0.5, 0.3835], ["C", 0.0, 0.8333, 0.3835], ["C", 0.0, 0.3333, 0.3835], ["H", 0.1667, 0.6667, 0.359], ["H", 0.3333, 0.0, 0.359], ["H", 0.1667, 0.1667, 0.359], ["H", 0.3333, 0.5, 0.359], ["H", 0.5, 0.8333, 0.359], ["H", 0.5, 0.3333, 0.359], ["H", 0.6667, 0.6667, 0.359], ["H", 0.8333, 0.0, 0.359], ["H", 0.6667, 0.1667, 0.359], ["H", 0.8333, 0.5, 0.359], ["H", 0.0, 0.8333, 0.359], ["H", 0.0, 0.3333, 0.359], ["Si", 0.9985, 0.5009, 0.9978], ["Si", 0.1652, 0.8317, 0.001], ["Si", 0.9935, 0.9975, 0.0017], ["Si", 0.1649, 0.3355, 0.0009], ["Si", 0.3321, 0.6622, 0.002], ["Si", 0.3212, 0.1558, 0.9968], ["Si", 0.4965, 0.4952, 0.9987], ["Si", 0.6612, 0.8282, 0.0016], ["Si", 0.5006, 0.9941, 0.9982], ["Si", 0.6623, 0.3281, 0.9968], ["Si", 0.833, 0.6675, 0.9991], ["Si", 0.8346, 0.1671, 0.0003], ["C", 0.1646, 0.6641, 0.0138], ["C", 0.3343, 0.9976, 0.0132], ["C", 0.1623, 0.1663, 0.014], ["C", 0.3331, 0.4969, 0.0153], ["C", 0.4969, 0.8298, 0.0155], ["C", 0.4944, 0.3266, 0.0114], ["C", 0.6646, 0.6621, 0.0137], ["C", 0.8278, 0.9974, 0.0149], ["C", 0.6652, 0.1645, 0.0127], ["C", 0.8301, 0.4976, 0.0121], ["C", 0.9984, 0.8321, 0.0152], ["C", 0.9989, 0.3359, 0.0143], ["Si", 0.166, 0.6659, 0.0577], ["Si", 0.3342, 0.0, 0.0571], ["Si", 0.1664, 0.167, 0.0575], ["Si", 0.3336, 0.4992, 0.0582], ["Si", 0.4994, 0.8331, 0.0583], ["Si", 0.4986, 0.3315, 0.0564], ["Si", 0.6663, 0.6652, 0.0575], ["Si", 0.8322, 0.9997, 0.0581], ["Si", 0.666, 0.1662, 0.0569], ["Si", 0.8326, 0.4993, 0.0567], ["Si", 0.9995, 0.8328, 0.0581], ["Si", 0.9998, 0.3343, 0.0577], ["C", 0.1667, 0.5, 0.0722], ["C", 0.3333, 0.8333, 0.0722], ["C", 0.1667, 1.0, 0.0722], ["C", 0.3333, 0.3333, 0.0722], ["C", 0.5, 0.6667, 0.0722], ["C", 0.5, 0.1667, 0.0722], ["C", 0.6667, 0.5, 0.0722], ["C", 0.8333, 0.8333, 0.0722], ["C", 0.6667, 1.0, 0.0722], ["C", 0.8333, 0.3333, 0.0722], ["C", 0.0, 0.6667, 0.0722], ["C", 0.0, 0.1667, 0.0722], ["Si", 0.1667, 0.5, 0.1156], ["Si", 0.3333, 0.8333, 0.1156], ["Si", 0.1667, 1.0, 0.1156], ["Si", 0.3333, 0.3333, 0.1156], ["Si", 0.5, 0.6667, 0.1156], ["Si", 0.5, 0.1667, 0.1156], ["Si", 0.6667, 0.5, 0.1156], ["Si", 0.8333, 0.8333, 0.1156], ["Si", 0.6667, 1.0, 0.1156], ["Si", 0.8333, 0.3333, 0.1156], ["Si", 0.0, 0.6667, 0.1156], ["Si", 0.0, 0.1667, 0.1156], ["C", 0.1667, 0.6667, 0.1301], ["C", 0.3333, 0.0, 0.1301], ["C", 0.1667, 0.1667, 0.1301], ["C", 0.3333, 0.5, 0.1301], ["C", 0.5, 0.8333, 0.1301], ["C", 0.5, 0.3333, 0.1301], ["C", 0.6667, 0.6667, 0.1301], ["C", 0.8333, 0.0, 0.1301], ["C", 0.6667, 0.1667, 0.1301], ["C", 0.8333, 0.5, 0.1301], ["C", 0.0, 0.8333, 0.1301], ["C", 0.0, 0.3333, 0.1301], ["Si", 0.1667, 0.6667, 0.1735], ["Si", 0.3333, 0.0, 0.1735], ["Si", 0.1667, 0.1667, 0.1735], ["Si", 0.3333, 0.5, 0.1735], ["Si", 0.5, 0.8333, 0.1735], ["Si", 0.5, 0.3333, 0.1735], ["Si", 0.6667, 0.6667, 0.1735], ["Si", 0.8333, 0.0, 0.1735], ["Si", 0.6667, 0.1667, 0.1735], ["Si", 0.8333, 0.5, 0.1735], ["Si", 0.0, 0.8333, 0.1735], ["Si", 0.0, 0.3333, 0.1735], ["C", 1.0, 0.5, 0.1878], ["C", 0.1667, 0.8333, 0.1878], ["C", 0.0, 0.0, 0.1878], ["C", 0.1667, 0.3333, 0.1878], ["C", 0.3333, 0.6667, 0.1878], ["C", 0.3333, 0.1667, 0.1878], ["C", 0.5, 0.5, 0.1878], ["C", 0.6667, 0.8333, 0.1878], ["C", 0.5, 1.0, 0.1878], ["C", 0.6667, 0.3333, 0.1878], ["C", 0.8333, 0.6667, 0.1878], ["C", 0.8333, 0.1667, 0.1878], ["Si", 1.0, 0.5, 0.2313], ["Si", 0.1667, 0.8333, 0.2313], ["Si", 0.0, 0.0, 0.2313], ["Si", 0.1667, 0.3333, 0.2313], ["Si", 0.3333, 0.6667, 0.2313], ["Si", 0.3333, 0.1667, 0.2313], ["Si", 0.5, 0.5, 0.2313], ["Si", 0.6667, 0.8333, 0.2313], ["Si", 0.5, 1.0, 0.2313], ["Si", 0.6667, 0.3333, 0.2313], ["Si", 0.8333, 0.6667, 0.2313], ["Si", 0.8333, 0.1667, 0.2313], ["C", 0.1667, 0.6667, 0.2458], ["C", 0.3333, 0.0, 0.2458], ["C", 0.1667, 0.1667, 0.2458], ["C", 0.3333, 0.5, 0.2458], ["C", 0.5, 0.8333, 0.2458], ["C", 0.5, 0.3333, 0.2458], ["C", 0.6667, 0.6667, 0.2458], ["C", 0.8333, 0.0, 0.2458], ["C", 0.6667, 0.1667, 0.2458], ["C", 0.8333, 0.5, 0.2458], ["C", 0.0, 0.8333, 0.2458], ["C", 0.0, 0.3333, 0.2458], ["H", 0.1667, 0.6667, 0.2703], ["H", 0.3333, 0.0, 0.2703], ["H", 0.1667, 0.1667, 0.2703], ["H", 0.3333, 0.5, 0.2703], ["H", 0.5, 0.8333, 0.2703], ["H", 0.5, 0.3333, 0.2703], ["H", 0.6667, 0.6667, 0.2703], ["H", 0.8333, 0.0, 0.2703], ["H", 0.6667, 0.1667, 0.2703], ["H", 0.8333, 0.5, 0.2703], ["H", 0.0, 0.8333, 0.2703], ["H", 0.0, 0.3333, 0.2703], ["O", 0.8471, 0.6846, 0.667], ["Hf", 0.3414, 0.0397, 0.7007], ["O", 0.9031, 0.8423, 0.8281], ["O", 0.0115, 0.1195, 0.8316], ["O", 0.8632, 0.1825, 0.9632], ["O", 0.8333, 0.5458, 0.9001], ["Be", 0.9033, 0.1811, 0.8414], ["O", 0.9366, 0.5981, 0.8338], ["O", 0.4473, 0.1295, 0.7826], ["O", 0.9828, 0.9849, 0.9641], ["Be", 0.5719, 0.9817, 0.9213], ["O", 0.9195, 0.0519, 0.7158], ["Be", 0.5679, 0.1355, 0.8041], ["O", 0.9318, 0.3364, 0.8351], ["O", 0.6398, 0.2857, 0.8616], ["Be", 0.8712, 0.3332, 0.8007], ["Be", 0.9103, 0.6023, 0.6835], ["O", 0.496, 0.0152, 0.668], ["Be", 0.2311, 0.9993, 0.845], ["Be", 0.8998, 0.6382, 0.7459], ["Be", 0.1475, 0.5079, 0.7864], ["O", 0.8084, 0.4725, 0.7498], ["O", 0.3766, 0.7098, 0.8501], ["O", 0.311, 0.6609, 0.667], ["O", 0.2874, 0.4991, 0.785], ["O", 0.9992, 0.5401, 0.6673], ["O", 0.4989, 0.4855, 0.6677], ["O", 0.4463, 0.6263, 0.7179], ["O", 0.7434, 0.7834, 0.7258], ["Be", 0.6985, 0.5719, 0.8913], ["O", 0.1208, 0.6638, 0.8956], ["O", 0.0048, 0.5153, 0.959], ["O", 0.337, 0.1681, 0.6673], ["O", 0.1795, 0.101, 0.7751], ["Hf", 0.5049, 0.3599, 0.8505], ["O", 0.0376, 0.8922, 0.9195], ["Hf", 0.0013, 0.2915, 0.9312], ["Be", 0.7809, 0.0092, 0.8851], ["Be", 0.7757, 0.9612, 0.7342], ["O", 0.1894, 0.283, 0.7273], ["O", 0.1475, 0.8305, 0.9631], ["O", 0.8835, 0.9449, 0.8851], ["Be", 0.088, 0.7052, 0.8198], ["O", 0.5089, 0.9653, 0.9611], ["Hf", 0.8048, 0.8549, 0.9318], ["O", 0.3482, 0.6553, 0.964], ["O", 0.4608, 0.8095, 0.7727], ["O", 0.3534, 0.4989, 0.9137], ["Be", 0.1309, 0.9769, 0.9511], ["Be", 0.7682, 0.7794, 0.7619], ["O", 0.8191, 0.956, 0.7699], ["Be", 0.4817, 0.8039, 0.9517], ["Hf", 0.0026, 0.6812, 0.9321], ["Hf", 0.9454, 0.8789, 0.6998], ["O", 0.9789, 0.689, 0.7142], ["O", 0.1728, 0.6556, 0.8003], ["Be", 0.3314, 0.5011, 0.951], ["Be", 0.2243, 0.3519, 0.8918], ["O", 0.298, 0.3294, 0.8631], ["O", 0.9905, 0.3996, 0.7769], ["Be", 0.9323, 0.4081, 0.744], ["Hf", 0.6845, 0.1513, 0.6933], ["O", 0.3327, 0.8531, 0.7221], ["Be", 0.3139, 0.1283, 0.7938], ["Hf", 0.3744, 0.8204, 0.8144], ["Hf", 0.4649, 0.6089, 0.7641], ["Hf", 0.6569, 0.3002, 0.9135], ["Be", 0.1918, 0.1836, 0.847], ["O", 0.3777, 0.2197, 0.7272], ["O", 0.0886, 0.4874, 0.7213], ["O", 0.8435, 0.6821, 0.9608], ["Hf", 0.9818, 0.9818, 0.7926], ["O", 0.1744, 0.3688, 0.9627], ["O", 0.1761, 0.3426, 0.6685], ["O", 0.659, 0.3196, 0.959], ["O", 0.2768, 0.1172, 0.9609], ["Hf", 0.3891, 0.4052, 0.7058], ["O", 0.6449, 0.8166, 0.9638], ["Be", 0.2107, 0.1484, 0.7383], ["O", 0.3135, 0.1549, 0.8289], ["O", 0.9046, 0.7542, 0.7712], ["Hf", 0.3087, 0.651, 0.8917], ["O", 0.2083, 0.8647, 0.8287], ["O", 0.131, 0.0267, 0.8662], ["O", 0.5892, 0.4179, 0.8073], ["O", 0.8472, 0.2642, 0.7232], ["O", 0.8579, 0.1767, 0.6665], ["O", 0.6517, 0.6891, 0.7879], ["O", 0.1225, 0.4333, 0.888], ["O", 0.6862, 0.3178, 0.6685], ["Hf", 0.9546, 0.472, 0.8705], ["O", 0.1432, 0.9934, 0.7192], ["Be", 0.0583, 0.0283, 0.8981], ["Be", 0.4744, 0.8781, 0.7392], ["O", 0.6627, 0.5751, 0.8557], ["O", 0.5174, 0.0249, 0.8311], ["O", 0.7298, 0.9914, 0.918], ["O", 0.0078, 0.9995, 0.6641], ["O", 0.5233, 0.4622, 0.7456], ["Be", 0.5152, 0.5154, 0.9236], ["Be", 0.6048, 0.7781, 0.7029], ["Be", 0.9614, 0.9586, 0.8537], ["O", 0.5462, 0.4059, 0.9017], ["O", 0.5625, 0.0942, 0.9], ["O", 0.184, 0.8447, 0.6688], ["O", 0.858, 0.3224, 0.9054], ["O", 0.761, 0.0895, 0.8591], ["O", 0.6221, 0.9347, 0.721], ["Be", 0.6195, 0.1155, 0.8617], ["O", 0.4741, 0.4925, 0.9609], ["O", 0.0934, 0.1932, 0.9085], ["Hf", 0.1861, 0.6737, 0.6979], ["O", 0.7108, 0.2513, 0.7911], ["Hf", 0.7651, 0.6231, 0.8152], ["Hf", 0.5907, 0.3126, 0.7573], ["Hf", 0.0237, 0.2679, 0.7032], ["O", 0.5548, 0.1541, 0.7249], ["O", 0.6634, 0.8239, 0.6693], ["O", 0.4567, 0.8108, 0.9158], ["O", 0.663, 0.6657, 0.9137]]}, "definitions": "The barrier for holes is the channel's valence edge less the insulator's, and that for electrons is the insulator's conduction edge less the channel's. By our own rule, the glass's valence edge passes over one filled level for every 20 anions, which in oxides usually puts it 0.2 to 0.7 eV under the highest, and with nitrogen can put it further. Its conduction edge passes over up to as many empty levels that are spread over fewer than ten atoms.", "run_times": ["r²SCAN and HSE06 on the channel's crystal (8 atoms): 8 s on 16 vCPUs (Intel Xeon).", "melt, quench and vibrations of the glass with PET-MAD, 6 runs (120 atoms): 1,316 to 4,186 s each on 4 vCPUs (AMD EPYC, Intel Xeon).", "r²SCAN relaxation of the glass in the DFT code, 6 runs (120 atoms): 196 to 1,055 s each on 16 vCPUs (AMD EPYC, Intel Xeon).", "levels of the glass in the DFT code, once with HSE06 and twice with dielectric-dependent PBE0, 6 runs (120 atoms): 458 to 954 s each on 16 vCPUs (AMD EPYC, Intel Xeon).", "melt and quench of the insulator on the channel with PET-MAD, 10 runs (288 atoms): 1,137 to 2,599 s each on 16 vCPUs (AMD EPYC).", "r²SCAN relaxation of the stack in the DFT code, 10 runs (384 atoms): 212 to 496 s each on 16 vCPUs (Intel Xeon)."]}